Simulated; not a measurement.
{"formula": "Li5Ni3N3", "space_group": "P-62m", "property": "electric field gradients and quadrupole couplings", "method": {"name": "r²SCAN", "program": "our DFT code", "known_error": "In our tests on 74 crystals, 83 quadrupole couplings of various elements lay typically 10% from the measured ones, and within 25% four times in five, though small ones can be far off."}, "notes": ["The gradients are for atoms at rest. Vzz is the tensor's principal value of largest size. A coupling is the size of eQVzz/h, for the isotope's tabulated quadrupole moment Q (Stone, IAEA, INDC(NDS)-0833, 2021). A site's number counts its element's sites in the structure's order.", "The gradient at Ni is less sure than the known error says. In our repeats of gradients over 0.3 × 10²¹ V/m² that passed our other checks, our DFT code's and VASP's sizes differed by over a quarter at 17 of 48 sites of Ni and 12 of 44 of Ir, against 4% of all others."], "caution": "Some of these results are doubtful; see the notes after them.", "values": {"sites": {"Li1": {"Vzz_1e21_V_per_m2": 0.08, "asymmetry": 0.0, "isotope": "7Li", "quadrupole_coupling_size_MHz": 0.08, "highest_NQR_line_MHz": 0.04}, "Li2": {"Vzz_1e21_V_per_m2": -0.19, "asymmetry": 0.35, "isotope": "7Li", "quadrupole_coupling_size_MHz": 0.181, "highest_NQR_line_MHz": 0.092}, "Ni": {"Vzz_1e21_V_per_m2": -2.49, "asymmetry": 0.11, "isotope": "61Ni", "quadrupole_coupling_size_MHz": 9.75, "highest_NQR_line_MHz": 4.88}, "N": {"Vzz_1e21_V_per_m2": -4.1, "asymmetry": 0.34, "Vzz_axis": "along c (towards a neighbouring Ni)", "isotope": "14N", "quadrupole_coupling_size_MHz": 2.03, "highest_NQR_line_MHz": 1.69}}}, "structure": {"cell": {"a": 6.48, "c": 3.439}, "sites": [["Li", "2c", "1/3", "2/3", 0], ["Li", "3f", 0.2636, 0, 0], ["Ni", "3g", 0.6335, 0, 0.5], ["N", "3f", 0.6342, 0, 0]], "relaxed_in": "r²SCAN", "starting_structure": "a calculated one from the Materials Project"}, "ground_state": {"method": "r²SCAN", "program": "our DFT code", "energy_above_hull_meV_per_atom": 0, "magnetic_order": "none"}, "notes_on_the_results": {"notes": ["By Löwdin's projections, N's p orbital along the axis of Vzz holds 1.57 electrons, and the two across it 1.51 each on average. These counts move charge from anions to cations, so they compare only between sites with like neighbours, and to about 0.03 electron. In our tests an imbalance of under 0.2 electron followed the gradient poorly.", "At Li1, Li2 and Ni, a coarser mesh of k-points may change the gradient by up to a quarter, or by 0.04 × 10²¹ V/m² where it is small."]}, "run_times": {"this_property": ["Our DFT code, r²SCAN single point with electric field gradients, 2 runs (11 atoms): 16 s (896 k-points) and 23 s (1,900 k-points) on 4 vCPUs (AMD EPYC).", "Our DFT code, r²SCAN single point (11 atoms, 896 k-points): 20 s on 4 vCPUs (AMD EPYC).", "Together these used 3.9 vCPU-minutes."]}}